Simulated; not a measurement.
{"formula": "Fr2NiO2", "space_group": "I4/mmm", "property": "magnetic ordering temperature, exchange couplings and magnons", "method": {"name": "r²SCAN+U+rVV10 (U = 2.4 eV on Ni) fit to collinear orders' energies, with a classical Monte Carlo", "program": "The DFT code and UppASD 6.0.2", "known_error": "On oxides and fluorides with a U it was mostly too low, and came within a quarter of the measured ordering temperature for 7 of 9 in our first test but only 1 of 11 in a second, where it gave 0.1 to 2 times the measured one, and it was far too high for a ferromagnetic iodide."}, "notes": ["The couplings are from the energies of collinear orders, with the relaxed crystal held. 14 runs were made, in cells of up to 20 atoms. The k-meshes have 16 to 36 points.", "The Curie–Weiss temperature is much rougher than an ordering temperature, and can have the wrong sign where couplings compete.", "A coupling's neighbours are the number of such pairs that an atom of its first site has, on average.", "With the same couplings, quantum spins S would have mean-field and Curie–Weiss temperatures (S + 1)/S times as large as these classical ones.", "With a U the couplings and magnons may still be too strong. Classical spins order too low, which can hide that in the temperature.", "The values leave out spin–orbit coupling.", "The remaining notes are on the crystal's structure and ground state.", "Nearly all the compounds of Fr from which the hull is built are copies of like elements' compounds, so a missing competing phase is likelier than usual.", "In our tests on oxides, the gap in r²SCAN with a U missed measured ones by 0.5 eV on average, and was about as often too wide as too narrow.", "r²SCAN+U+rVV10 can choose the wrong magnetic order, or give one to a crystal that really has none."], "caution": "Some of these results are doubtful; see the notes after them.", "structure": {"cell": {"a": 4.432, "c": 13.763}, "sites": [["Fr", "4e", 0, 0, 0.3482], ["Ni", "2a", 0, 0, 0], ["O", "4e", 0, 0, 0.123]], "relaxed_in": "r²SCAN+U+rVV10 (U = 2.4 eV on Ni)", "starting_structure": "a guess, made by putting other elements into another crystal's structure, with its cell estimated from like compounds, by learned potentials and a fit to DFT's volumes"}, "values": {"neel_temperature_K": 6.1, "mean_field_temperature_K": 14, "curie_weiss_temperature_K": -21, "model_keeps_the_order": true, "magnon_bandwidth_meV": 4.6, "fastest_magnon_speed_km_per_s": 3.1, "mean_spins_with_what_they_induce_μB": {"Ni": 2.0}, "chief_couplings": [{"pair": "Ni–Ni", "distance_Å": 4.43, "neighbours": 4, "spins": "half opposed", "J_meV": -0.48}, {"pair": "Ni–Ni", "distance_Å": 6.27, "neighbours": 4, "spins": "opposed", "J_meV": -0.9}]}, "ground_state": {"method": "r²SCAN+U+rVV10", "program": "dft", "energy_above_hull_meV_per_atom": 0, "magnetic_order": "antiferromagnetic"}, "notes_on_the_results": {"notes": ["They are fitted to E = −Σ J e·e over pairs of unit vectors, so a positive J favours parallel spins. There are 4 couplings, out to 8.9 Å, which take in those of longer bonds. Of the couplings, 2 are too small to tell from none, and taken as none. The fit misses the energies by 0.02 meV per spin, where those energies span 4.6 meV per spin.", "All of one atom's couplings add up to: Ni +3.62 meV. In such a sum each counts as positive where it favours this order. In the model, parallel spins lie 4.6 meV per spin above this order, with the structure held.", "In the model this order is stable against every small turn, so no spiral, canting or other order lies lower.", "In one direction its order has next to no stiffness, since its layers or chains are hardly coupled or since couplings cancel, and a lone layer or chain of such spins never quite orders. So the Monte Carlo's figure is only an estimate: the temperature at which the order spreads across the finite sample that was simulated, or across one of its layers. Whether and where the real crystal orders would depend on its anisotropy and on quantum fluctuations, which are left out.", "The magnons are from linear spin-wave theory without anisotropy. The long waves' speed in the slowest direction couldn't be settled."]}, "run_times": {"this_property": ["r²SCAN+U+rVV10 single point, 8 runs (spin-polarised): from 58 s (10 atoms, 32 k-points) to 3.0 min (20 atoms, 16 k-points) on 4 vCPUs (Intel Xeon), summing to 13 min.", "r²SCAN+U+rVV10 single point, 6 runs (20 atoms, spin-polarised): from 46 s (18 k-points) to 97 s (24 k-points) on 16 vCPUs (Intel Xeon), summing to 6.8 min.", "UppASD, classical Heisenberg Monte Carlo temperature scan with the model's ground state and spin waves (2 spins and 8 couplings per cell, supercells of some thousands of spins): 22 s on 16 vCPUs (Intel Xeon).", "Together these used 2.8 vCPU-hours."]}}